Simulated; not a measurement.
{"formula": "Cu2ScGaO4", "space_group": "P-3m1", "property": "large polarons", "method": {"name": "r²SCAN, by Fröhlich's model and Feynman's solution of it, from the band masses, the Born charges and the vibrations at Γ", "program": "dft", "known_error": "In our tests on six simple semiconductors and halides, the electrons' coupling lay within 20% of the value that follows from measurements in five (listed by Devreese, arXiv:cond-mat/0004497) and was half of it in CuCl (whose measured phonon we took from memory), and holes, edges of d or f bands and compounds of Pb, Bi or Po weren't tested."}, "notes": ["Masses are in electron masses, at the polar phonons' energy from each band edge, and α is the Fröhlich coupling. The model leaves out short-range forces, which can trap a carrier whatever its α.", "Here k is in the reciprocal vectors of the cell that is given.", "The remaining notes are on the crystal's structure and ground state.", "r²SCAN binds monovalent Cu in oxides too weakly against divalent Cu and the metal, by about 0.1 eV for each Cu atom in our test against measurement. So it makes Cu₂O unstable against CuO and Cu, though the real one is stable.", "r²SCAN puts Cu's and Ag's filled d levels too high, so such a compound's gap is typically 0.8 to 1.5 eV too narrow, and can close."], "caution": "Some of these results are doubtful; see the notes after them.", "structure": {"cell": {"a": 3.092, "c": 11.411}, "sites": [["Cu", "2d", "1/3", "2/3", 0.2538], ["Sc", "1a", 0, 0, 0], ["Ga", "1b", 0, 0, 0.5], ["O", "2d", "1/3", "2/3", 0.0937], ["O", "2d", "1/3", "2/3", 0.4154]], "relaxed_in": "r²SCAN", "starting_structure": "a calculated one from the Open Quantum Materials Database"}, "values": {"electron_frohlich_coupling": 0.909, "electron_polaron_binding_meV": 63, "electron_polaron_mass_m_e": 0.61, "hole_frohlich_coupling": 2.7, "hole_polaron_binding_meV": 192, "hole_polaron_mass_m_e": 6.3, "mean_longitudinal_polar_phonon_meV": 68}, "ground_state": {"method": "r²SCAN", "program": "dft", "energy_above_hull_meV_per_atom": 38, "magnetic_order": "none"}, "notes_on_the_results": {"notes": ["ε∞ is 5.52 and ε₀ is 11.2, and 1/ε∞ − 1/ε₀, as a mean over directions, is 0.0898. The longitudinal polar modes that screen most lie between 55 and 91 meV.", "Electrons, at Γ: the conductivity mass is 0.52, and α uses ⟨√m⟩² = 0.51. Summed over the polar modes, α is 0.91, and with a mean phonon of 68 meV the length √(ħ/2mω) is 10.5 Å. The polaron is bound by 62.8 meV, and its mass is 0.61.", "Holes, at a point near k = (0.38, 0.23, 0.5): the conductivity mass is 2.7, and α uses ⟨√m⟩² = 4.5. Summed over the polar modes, α is 2.70, and with a mean phonon of 68 meV the length √(ħ/2mω) is 3.5 Å. The polaron is bound by 192 meV, and its mass is 6.3. With the band's anisotropy, the coupling adds to the polaron's mass, to first order, as α = 4.10 would in a round band. By direction and band, the masses run from about 0.99 to 22 or more, so one mass stands for them only roughly. So heavy a carrier, with so short a length, may really be a small polaron, which this model doesn't describe.", "Each band within 0.12 eV of an edge is calculated out to 0.4 Å⁻¹ from it, and interpolated smoothly between the calculated directions. The conductivity mass is from the carriers' mean squared speed in those bands, by Boltzmann's weights. Their kT is set to two fifths of the phonons' energy, so that a parabolic band's current would be carried at that energy.", "For the coupling and the range of masses, a band is taken as a parabola in each direction, which understates α and the polaron's mass where it flattens further out. Where it doesn't reach the phonons' energy, the parabola is fitted where it comes nearest to that, and is rough. In the coupling, a split-off band counts by its Boltzmann factor at 300 K, or is left out if it's over 0.04 eV away and flat in some direction. A polaron's mass is the conductivity mass times the factor that Feynman's whole solution gives for the ellipsoid that best fits its band.", "With so narrow a calculated gap, ε∞ and a light band's mass can be far off, and the polarons' values with them."]}, "run_times": {"this_property": ["r²SCAN DFPT Γ-point phonons, permittivity and Born charges with their ground state (8 atoms, 225 k-points, further k-points of its own for the field's response): 17 s on 16 vCPUs (AMD EPYC).", "r²SCAN single point with band energies, 5 runs (8 atoms, 144 k-points): from 5 s (bands at 1 k-point) to 15 s (bands at 197 k-points) on 4 vCPUs (AMD EPYC), summing to 44 s.", "r²SCAN single point with band energies, 4 runs (8 atoms, 144 k-points): from 4 s (bands at 21 k-points) to 15 s (bands at 197 k-points) on 4 vCPUs (Intel Xeon), summing to 32 s.", "Together these used 9.6 vCPU-minutes."]}}